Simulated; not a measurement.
{"step": "AlCl3* → AlCl2* + Cl*", "covered_by": "O*, 18 in the cell, or 16.7 a nm²", "face": "RuAl(100)", "about": "Part of a network of reactions for the thermal atomic layer deposition of RuAl on itself. The slab was cut from the crystal at rev-vdW-DF2's lattice (a = 2.993 Å), and is 8.8 Å thick, with its lowest 57% of atoms held and Al outermost. In rev-vdW-DF2 it had the lowest surface energy of 8 endings of 5 low-index faces that aren't polar, each in its smallest cell, at chemical potentials midway between those of the film's equilibria with its two neighbouring solids. In rev-vdW-DF2's tests of this slab with Cl, CO and an adatom, a finer k-mesh than the energies' moved an energy of adsorption by up to 0.02 eV (0.9%), a wider cell (where the site was the same) by 0.02 eV (0.9%), and more held layers by 0.02 eV (1.2%), where the percentages are of those energies' mean size.", "method": "Plane-wave PAW DFT in our DFT code. rev-vdW-DF2 made the structures and vibrations, from starts that learned potentials proposed, and r²SCAN+rVV10, optB88-vdW and RPBE are single points on those structures. optB88-vdW is close kin to rev-vdW-DF2, so their agreement shows little. RPBE has no dispersion, so it binds large fragments too weakly, to the slab and to each other. A star marks what is adsorbed. Energies are electronic, with no zero-point energy unless they say so. PET-MAD ran with D3 dispersion. The slab is Al48Ru36, with its lowest 48 atoms held, in a cell of 1.07 nm² by 27.5 Å, with a dipole correction. Its k-mesh is 2×2 shifted for structures and 3×3 for energies, which are extrapolated from a Gaussian smearing of 0.2 eV. Each energy had a search for lower electronic states. rev-vdW-DF2's also tested for a magnet, and the other methods have spin only where it found one. In a bond or a structure the slab's atoms are marked (s) and the layer's (l), and z is from the slab's highest atom under the layer alone. Atoms count as bonded within 1.22 times the sum of their covalent radii plus 0.1 Å, and hollows of different stacking aren't told apart. Wavenumbers are with the slab held still, so by the reduced mass the stretch of a bond to one of its atoms is too low, by up to about half where that atom is much the lighter. The layer is held still too, so the stretch of a heavy atom's bond to one of its light atoms can be several times too low. The layer's copies are spectators, and whatever the equation names is added to them. Every structure has that same count, which stay whole on the slab but are arranged anew, and its energy is taken against the layer alone, as its own search arranged it, which needn't be the lowest way. What is added can squeeze the spectators into the rest of a small cell, which can cost more than on a wide face at this coverage. Only a metal atom that is added, bare or in a complex, may bond to spectators, and not if one of its ligands is their like. Any other bond to one counts as another species, and so as another step. Whether such a layer would form, or last at a process's temperature, isn't tested here. Each reactant and product is at its lowest found, in a cell of its own with the whole layer. But AlCl3* was sought by landing the free molecule, so a lower form may lie behind a barrier. A path may pass through such a form, and the values still count from the given one.", "the_layer_alone_in_rev-vdW-DF2": {"copies_by_their_bonds": {"O to 2 Al and 2 Ru": 6, "O to 2 Al": 6, "O to 3 Al and 1 Ru": 6}, "copies_under_a_slab_atom": 6, "it_rebuilds_the_face": "It moves atoms of the slab by up to about 1.1 Å."}, "search": "The learned potential PET-MAD began 18 scans and 40 guesses with the bonds half made, tried tops in 80 further arrangements of the spectators, and refined the lowest.", "known_errors": ["Against 15 barriers of small molecules on Ru, Rh, Ir and NiAl, derived from measurements (three are those of functionals that match molecular beams, one of them RPBE), the mean absolute error was 0.41 eV (46% of the mean size) in rev-vdW-DF2, 0.50 (55%) in r²SCAN+rVV10, 0.35 (39%) in optB88-vdW and 0.16 (18%) in RPBE. On average rev-vdW-DF2 put the 7 from the gas 0.56 eV (77%) too low, the 5 splittings on the surface 0.29 eV (31%) too low and the 3 recombinations 0.28 eV (22%) too high. In rev-vdW-DF2, 29 differences between them of over 0.2 eV (0.87 on average) were 58% off, and 86% had the right sign. So rev-vdW-DF2 missed our pass mark (0.2 eV and 25%, with differences under 50% off and 85% right in sign). RPBE met it. Trends between faces are barely tested. No measured case had a halogen, a precursor or a large ligand, or was on Mo or a silicide.", "In all 26 whole reactions that were checked against tabulated enthalpies (of metal halides, carbonyls and RuO₄), all four methods put the way from the gaseous precursor to the film too far uphill, by a mean 1.6 to 1.9 eV a molecule (47% to 57% of the mean size). Their spread doesn't show this error, and how it's shared among the steps is unknown.", "That check is of clean faces. Among spectators only two values were checked, water's binding among O on Ru and CO's barrier to burning among O on Rh (with 0.44 of a layer, against the measured 0.5), and the mean absolute error was 0.18 eV (20% of the mean size) in rev-vdW-DF2, 0.33 (37%) in r²SCAN+rVV10, 0.18 (21%) in optB88-vdW and 0.27 (30%) in RPBE. These are too few for a pass.", "A lower arrangement may exist. A fragment that is no step's reactant has seldom had such a start.", "Of 161 random states and tops on covered faces, a search twice as long from another seed found one lower by over 0.1 eV for 29 (18%), by 1.12 eV at most, and only a higher one for 25. It found one for 1 of the 2 that had none.", "In 14 random cases with no spin in the narrower cells, VASP's r²SCAN+rVV10 gave the saddles' heights over their two ends within 0.008 eV of this program's on average (1.0% of their mean size), and 0.04 eV at worst."], "outcome": "Its barrier is unknown, which doesn't show that the step is slow. At the top that was found, a spectator had reacted or been pushed off, or an atom of the slab had left its site. That may mean that the layer leaves it no room or reacts with it, or only that the search failed.", "notes": ["AlCl3* is bound differently on the clean face (Al to 4 Al and 1 Ru; Cl to 1 Al (×3)), so the two faces' values are of unlike states."], "doubts": ["Some of these results are doubtful; see the notes after them."], "notes_on_the_results": {"doubts": ["AlCl3*, with the layer, moves an atom of the slab by about 1.7 Å, so it doesn't simply lie on the face as that was cut.", "On PET-MAD 18 of 112 starts of AlCl3* broke up, so it may split where it reaches the slab, as most of those starts put it in a ready hole in the layer. Its state is only the lowest that stayed whole."]}, "run_times": ["a search for a fragment's layers with the learned potential PET-MAD (109 atoms): 3,048 s on 16 vCPUs (AMD EPYC).", "anneals by molecular dynamics, and relaxations with a learned potential, and not DFT (102 atoms): 70 s on one shared H100.", "relaxations with a learned potential, and not DFT (102 atoms): 1 s on one shared H100.", "rev-vdW-DF2 relaxation of a slab in our DFT code (102 atoms): 47 s on 16 vCPUs (AMD EPYC).", "rev-vdW-DF2 single point on a slab in our DFT code, with a search for lower electronic states, 4 runs (102 to 106 atoms): 36 to 845 s each on 16 vCPUs (AMD EPYC, Intel Xeon).", "a search for a fragment's poses with the learned potential PET-MAD (88 atoms): 437 s on 16 vCPUs (AMD EPYC).", "a search for a step's saddles with the learned potential PET-MAD, 2 runs (88 to 106 atoms): 785 to 1,579 s each on 16 vCPUs (AMD EPYC).", "a search for a fragment's poses among spectators with the learned potential PET-MAD (106 atoms): 1,462 s on 16 vCPUs (Intel Xeon).", "rev-vdW-DF2 search for a saddle and its ends in our DFT code, with the learned potential PET-MAD choosing the steps (106 atoms): 1,025 s on 16 vCPUs (AMD EPYC).", "r²SCAN+rVV10 single point on a slab in our DFT code, with a search for lower electronic states, 2 runs (102 to 106 atoms): 321 to 366 s each on 16 vCPUs (Intel Xeon).", "optB88-vdW single point on a slab in our DFT code, with a search for lower electronic states, 2 runs (102 to 106 atoms): 43 to 51 s each on 16 vCPUs (AMD EPYC).", "RPBE single point on a slab in our DFT code, with a search for lower electronic states, 2 runs (102 to 106 atoms): 57 to 75 s each on 16 vCPUs (AMD EPYC, Intel Xeon).", "rev-vdW-DF2 force constants of an adsorbate by finite differences in our DFT code (106 atoms): 296 s on 16 vCPUs (AMD EPYC)."]}